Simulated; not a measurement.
{"formula": "La2NiIr4As3", "space_group": "P-4m2", "property": "Bader charges", "method": {"name": "r²SCAN, with Bader's analysis of the density", "program": "our DFT code", "known_error": "In our tests on over 100 crystals, our DFT code's and VASP's mean charges of an element differed by 0.01 e in the median, and by about 0.3 e at most, in perchlorates, where our DFT code's match a calculation with all the electrons."}, "notes": ["Sites are numbered by element in the order of the structure's list, and are given only where an element's atoms differ by 0.05 e or more.", "A Bader charge is not an oxidation state: in a salt it's usually smaller, and in an alloy it also counts how the atoms share the space.", "Our own script averages the atoms' charges, and gives any maximum of the density on a bond between two like atoms of a non-metal or metalloid to those atoms.", "Electrons between the atoms, as in an electride, count as an atom's unless the density has a maximum there.", "The values leave out spin–orbit coupling.", "The remaining notes are on the crystal's structure and ground state.", "r²SCAN can give a metal moments that are too large, or that the real one lacks, and can choose the wrong order."], "caution": "The crystal's structure or ground state is in some doubt; see the notes after the results.", "values": {"mean_charges_e": {"La": 1.62, "Ni": 0.1, "Ir": -0.76, "As": -0.1}, "charges_of_unlike_sites_e": {"Ir1": -0.56, "Ir2": -0.56, "Ir3": -0.95, "As1": -0.14, "As2": -0.08}, "mean_basin_volumes_Å3": {"La": 19.7, "Ni": 12.1, "Ir": 20.5, "As": 16.1}}, "structure": {"cell": {"a": 4.231, "c": 10.148}, "sites": [["La", "2g", 0, 0.5, 0.2404], ["Ni", "1a", 0, 0, 0], ["Ir", "1c", 0.5, 0.5, 0.5], ["Ir", "1d", 0, 0, 0.5], ["Ir", "2g", 0, 0.5, 0.8763], ["As", "1b", 0.5, 0.5, 0], ["As", "2g", 0, 0.5, 0.6385]], "relaxed_in": "r²SCAN", "starting_structure": "a calculated one from the Alexandria database"}, "ground_state": {"method": "r²SCAN", "program": "our DFT code", "energy_above_hull_meV_per_atom": 26, "magnetic_order": "antiferromagnetic", "kind_of_order_is_decided_in_this_method": false}, "notes_on_the_results": {"notes": ["The remaining notes are on the crystal's structure and ground state.", "The magnetic order is undecided, since the lowest states are too close to rank with confidence."]}, "run_times": {"this_property": ["Our DFT code, r²SCAN single point with Bader charges (40 atoms, 144 k-points, spin-polarised): 5.1 min on 16 vCPUs (AMD EPYC)."]}}